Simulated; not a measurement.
{"formula": "Ag2ZnSiS4", "space_group": "Pc", "property": "infrared spectrum", "method": {"name": "r²SCAN, from the harmonic vibrations at Γ and the Born charges", "program": "dft", "known_error": "In our tests of r²SCAN on 200 measured infrared and Raman lines of 41 crystals, half of the frequencies were within 1.6% and nine in ten within 7%, soft ones worst, but no intensity was compared with a measurement."}, "notes": ["By symmetry, the optical modes are 22A′ + 23A″, seen in both Raman and infrared spectra.", "The lines are at their harmonic, transverse frequencies. Stability away from Γ wasn't calculated. Only some are described one by one, mostly the strongest. Intensities are areas, averaged over directions and for a mole of the formula as it's written. A relative one has the largest as 100. Brackets give the direction of the field that is absorbed. Only the main shares of the kinetic energy are given. A line with no motion named may still stretch bonds.", "The remaining notes are on the crystal's structure and ground state.", "r²SCAN puts Cu's and Ag's filled d levels too high, so such a compound's gap is typically 0.6 to 1.1 eV too narrow, and can close."], "values": {"infrared_active_lines": 45, "strongest_line_cm-1": 502, "its_intensity_km_per_mol": 601, "total_intensity_km_per_mol": 2546, "highest_polar_longitudinal_frequency_cm-1": 534, "lines": [{"frequency_cm-1": 34, "symmetry": "A″ (∥ b)", "relative_intensity": 0, "raman_active": true, "kinetic_energy": "Ag 85%"}, {"frequency_cm-1": 164, "symmetry": "A″ (∥ b)", "relative_intensity": 22, "raman_active": true, "kinetic_energy": "S 55%, Zn 28%"}, {"frequency_cm-1": 182, "symmetry": "A′ (⊥ b)", "relative_intensity": 19, "raman_active": true, "kinetic_energy": "S 43%, Zn 28%, Si 16%"}, {"frequency_cm-1": 310, "symmetry": "A′ (⊥ b)", "relative_intensity": 18, "raman_active": true, "kinetic_energy": "S 80%"}, {"frequency_cm-1": 318, "symmetry": "A′ (⊥ b)", "relative_intensity": 16, "raman_active": true, "kinetic_energy": "S 80%"}, {"frequency_cm-1": 484, "symmetry": "A′ (⊥ b)", "relative_intensity": 42, "raman_active": true, "kinetic_energy": "Si 61%, S 39%", "motion": "stretches Si–S"}, {"frequency_cm-1": 493, "symmetry": "A′ (⊥ b)", "relative_intensity": 65, "raman_active": true, "kinetic_energy": "Si 60%, S 40%", "motion": "stretches Si–S"}, {"frequency_cm-1": 501, "symmetry": "A″ (∥ b)", "relative_intensity": 74, "raman_active": true, "kinetic_energy": "Si 61%, S 39%", "motion": "stretches Si–S"}, {"frequency_cm-1": 502, "symmetry": "A′ (⊥ b)", "relative_intensity": 100, "raman_active": true, "kinetic_energy": "Si 62%, S 38%", "motion": "stretches Si–S"}, {"frequency_cm-1": 516, "symmetry": "A″ (∥ b)", "relative_intensity": 9, "raman_active": true, "kinetic_energy": "Si 62%, S 38%", "motion": "stretches Si–S"}], "all_absorbing_lines_cm-1": [34, 35, 40, 44, 50, 53, 63, 64, 64, 81, 92, 96, 103, 104, 122, 158, 160, 164, 182, 189, 194, 202, 210, 221, 227, 239, 242, 251, 256, 267, 270, 303, 306, 307, 310, 318, 325, 395, 398, 484, 493, 501, 502, 512, 516], "their_relative_intensities": [0, 0, 0, 0, 0, 0, 0, 0, 0, 0, 0, 1, 0, 0, 0, 16, 1, 22, 19, 3, 1, 0, 3, 0, 2, 0, 0, 2, 3, 4, 2, 4, 4, 1, 18, 16, 5, 0, 0, 42, 65, 74, 100, 4, 9]}, "structure": {"cell": {"a": 6.427, "b": 6.551, "c": 10.162, "beta": 128.79}, "sites": [["Ag", "2a", 0, 0.1533, 0], ["Ag", "2a", 0.2337, 0.3202, 0.7472], ["Zn", "2a", 0.7421, 0.3143, 0.2419], ["Si", "2a", 0.4978, 0.1838, 0.4949], ["S", "2a", 0.1528, 0.1996, 0.4813], ["S", "2a", 0.4096, 0.3156, 0.2731], ["S", "2a", 0.6123, 0.1267, 0.0072], ["S", "2a", 0.8165, 0.3403, 0.7187]], "relaxed_in": "r²SCAN", "starting_structure": "a calculated one from the Materials Project"}, "ground_state": {"method": "r²SCAN", "program": "dft", "energy_above_hull_meV_per_atom": 0, "magnetic_order": "none"}, "notes_on_the_results": {"notes": ["The Born charges, as means over directions and each element's atoms, are 1.02 for Ag, 2.16 for Zn, 2.97 for Si and −1.79 for S."]}, "run_times": {"this_property": ["r²SCAN DFPT Γ-point phonons, permittivity and Born charges with their ground state (16 atoms, 48 k-points, 384-point k-mesh for the field's response in a reduced basis): 14 min on 16 vCPUs (AMD EPYC)."]}}